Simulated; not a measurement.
{"formula": "RhBr3", "space_group": "C2/m", "property": "band gap", "method": {"name": "HSE06, without phonons or spin–orbit coupling, but for the values that name the coupling", "program": "dft"}, "notes": ["If this gap lies between the filled and the empty d levels of Rh, excitations within that shell can absorb light far below it.", "HSE06's band edges were sought on its k-mesh, at points where the ground state's bands lie at or near their edges, and where its own levels pointed to a narrower gap. So a place that symmetry doesn't fix is usually taken from those bands, and is only rough.", "Coordinates of k are in the reciprocal axes of the conventional cell."], "structure": {"cell": {"a": 6.297, "b": 10.908, "c": 6.337, "beta": 108.15}, "sites": [["Rh", "4g", 0, 0.1666, 0], ["Br", "4i", 0.2235, 0, 0.2348], ["Br", "8j", 0.2472, 0.3254, 0.2325]], "relaxed_in": "r²SCAN+rVV10", "starting_structure": "a calculated one from the Materials Project"}, "values": {"band_gap_eV": 2.51, "gap_type": "indirect", "valence_top_at": "zone-boundary point k = (0, 1, 0)", "conduction_bottom_at": "near k = (0.17, 1, 0.35)", "least_direct_gap_eV": 2.64, "least_direct_gap_at": "zone-boundary point k = (0, 1, 0)", "band_gap_with_spin_orbit_eV": 2.5}, "ground_state": {"method": "r²SCAN+rVV10", "program": "dft", "energy_above_hull_meV_per_atom": 0, "band_gap_eV": 1.42, "magnetic_order": "none"}, "notes_on_the_results": {"notes": ["The gap with spin–orbit coupling is HSE06's, less the 0.01 eV that the coupling takes from the gap in r²SCAN on this structure."], "on_the_method": {"known_error": "In our tests on 13 compounds of Ru, Rh or Os without moments, to which it gave under 2.3 eV, HSE06's gap was always wider than the measured one, by 0.35 eV on average."}}, "run_times": {"this_property": ["HSE06 single point with band energies (8 atoms, 80 k-points, bands at 8 k-points): 23 s on 16 vCPUs (AMD EPYC).", "r²SCAN single point, 2 runs (8 atoms): 6 s (45 k-points) and 14 s (192 k-points) on 4 vCPUs (AMD EPYC).", "r²SCAN single point with band energies, 3 runs (8 atoms, 45 k-points): from 7 s (bands at 17 k-points) to 16 s (bands at 119 k-points) on 4 vCPUs (AMD EPYC), summing to 32 s.", "r²SCAN+SOC single point with band energies (8 atoms, 45 k-points, with a search for the band edges over many further k-points): 10 s on 16 vCPUs (AMD EPYC).", "Together these used 12 vCPU-minutes.", "Of these, the runs added for a study of the band edges with spin–orbit coupling (methods run: r²SCAN, r²SCAN+SOC) used 6.1 vCPU-minutes.", "A calculation may also rest on runs that weren't added for it."]}}